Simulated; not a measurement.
{"material": "amorphous SiO₂/largely crystalline HfO₂ with an oxide layer of 50% Gd and 50% Tm", "family": "dipole layers between amorphous silica and largely crystalline hafnia", "design": {"dopant": "Tm", "codopant": "Gd", "share": 50}, "added_cations_1e14_per_cm2": {"Gd": 3.63, "Tm": 3.63}, "method": "Learned potentials made this structure. NEP89 quenched the two films, and PET-MAD relaxed them, and then, with every mass set to 25 u, melted the middle of the stack at 5000 K, held it at 3200 K for 4.5 ps, cooled it to 1400 K in 9 ps and then to 100 K, and relaxed it. r²SCAN in VASP at 420 eV (PAW, Γ point, dipole correction) then relaxed it for up to 12 steps, towards 0.12 eV/Å. Atoms tagged 0 stayed where the potentials put them, and those tagged 2 moved as one body. A threshold shift is the vacuum step of a blank, which is the same stack with a layer of HfO₂, less this stack's. The learned potential is poor for open 4f shells, so it melted Y in place of Gd, and only the DFT relaxation tells the two apart. There Gd is trivalent, with its 4f electrons held in the core, so their levels are left out of the gap. The learned potential is poor for open 4f shells, so it melted Lu in place of Tm, and only the DFT relaxation tells the two apart. There Tm is trivalent, with its 4f electrons held in the core, so their levels are left out of the gap. Our DFT code has no PAW file of Eu, Gd or Yb with 4f in the core, so VASP calculated these cells. The undoped ones are our DFT code's.", "check_against_measurements": "This method missed its check: for six elements, differences between mean shifts were 0.32 V off, where 0.25 was allowed and predicting no change gives 0.44. That supports a large change's direction, and not its size. The other quantities are unchecked. Measured with Gd alone, in other stacks: about −0.35 V from a cap of unknown dose, though +0.11 V without the gate's silicon overlayer (Caraveo-Frescas et al., Applied Physics Letters, 2012). No measured shift was compared for Tm.", "limits": "There is no silicon channel, gate metal or fixed charge, and the layer was put at the interface by hand. The potentials have no explicit long-range electrostatics. PET-MAD's energies favour large dipoles more than r²SCAN's do, so it probably exaggerates differences between layers. The slab's free faces can set its gap. The melt's height is fixed by an assumed volume for each oxide, which the added thickness mostly repeats.", "note": "This is one small glass. Its step scatters from glass to glass by 0.6 to 1.2 V, depending on the layer, so only the mean of many is a prediction. A state's shares are of its weight inside VASP's PAW spheres, and another division would give other shares.", "caution": "Some of these results are doubtful; see the notes after them.", "zero_of_the_shifts": "The blank only adds HfO₂ to HfO₂, which should shift nothing, yet its vacuum step lies 0.26 ± 0.05 V from that of the stack with no layer, for an unknown cause. So the zero of these shifts is unsure by about that much, and those from the blank were mostly more negative than the measured ones.", "threshold_shift_of_all_cells_V": {"mean": -0.281, "standard_error": 0.082, "cells": 128, "mean_from_the_stack_with_no_layer": -0.016}, "r2SCAN": {"vacuum_step_hafnia_less_silica_eV": -0.178, "slab_gap_eV": 4.376, "highest_filled_state_shares": {"Si": 0.0, "O": 0.94, "Hf": 0.05, "Tm": 0.0, "Gd": 0.0}, "lowest_empty_state_shares": {"Si": 0.13, "O": 0.32, "Hf": 0.44, "Tm": 0.06, "Gd": 0.05}, "threshold_shift_V": -1.348, "largest_force_left_eV_per_angstrom": 0.13, "dopants": {"Gd": {"effective_coordination_number": 5.23, "oxygen_bond_angstrom": 2.282, "share_of_its_oxygens_on_Si": 0.63, "share_of_its_oxygens_on_Hf": 0.42}, "Tm": {"effective_coordination_number": 5.42, "oxygen_bond_angstrom": 2.217, "share_of_its_oxygens_on_Si": 0.63, "share_of_its_oxygens_on_Hf": 0.37}}, "Si_O_Si_bridges": 39, "oxygens_on_one_Si": 18, "O_O_bonds": 0}, "structure_from_the_learned_potentials": {"cell_angstrom": [10.5, 10.5, 29.0], "elements": "Si Si O O Si O Si O Si Si O O O O O O Si O O Si O O Si O O O O O Si O O O O Si O O Si Si O O Si O Si Si O O Si Si O O O O O O Si O O O O O O O Si O O Si O Si Si O O Si O O O Hf Hf O Hf Hf O Hf Hf O O O O O O Hf O O O O O O O O O Hf Hf O O O Hf Hf O O O Hf O O O O Hf O Hf O O Hf Hf O Hf Hf Hf Hf O O O O O Hf O Hf O O O O O Hf O O O Hf O Tm O O O Gd Tm O O Gd O Gd O O O Tm Tm Gd O O", "tags": "10101111000111100010000110110000000110011110001110101001110001100001000111221222111212212211122122212112111212222121112212112121112222112121112211111111111111111111", "positions_angstrom": [[3.6, 5.765, 13.806], [3.743, 7.962, 6.096], [2.196, 6.495, 13.32], [6.683, 7.696, 7.991], [9.404, 8.222, 12.084], [1.273, 7.79, 9.453], [6.465, 8.477, 11.119], [2.723, 5.625, 9.161], [7.82, 4.75, 7.149], [2.595, 2.684, 7.425], [5.491, 1.182, 6.262], [9.068, 1.557, 13.092], [6.474, 3.656, 12.037], [3.23, 10.375, 13.148], [6.49, 9.568, 9.902], [7.615, 5.301, 8.667], [2.109, 6.927, 8.405], [10.08, 1.79, 8.262], [6.468, 6.886, 10.453], [6.416, 6.373, 8.875], [4.412, 10.348, 8.224], [3.906, 3.559, 7.745], [4.159, 0.345, 6.688], [7.747, 8.404, 12.112], [5.135, 8.816, 11.983], [9.396, 4.462, 6.986], [4.031, 2.731, 12.434], [4.662, 0.59, 10.822], [6.806, 7.455, 6.379], [1.114, 6.364, 7.273], [6.284, 1.548, 8.759], [2.072, 2.208, 8.862], [2.573, 7.153, 5.244], [4.028, 4.717, 8.866], [5.128, 5.672, 8.213], [3.206, 4.393, 14.617], [0.034, 8.821, 9.252], [6.64, 1.864, 7.193], [7.368, 5.939, 6.124], [4.472, 5.355, 12.488], [10.162, 2.43, 12.251], [9.51, 3.918, 11.975], [7.681, 7.888, 16.569], [9.496, 8.738, 6.451], [3.752, 9.564, 5.796], [1.523, 3.654, 6.752], [4.665, 10.39, 12.338], [0.712, 1.389, 9.346], [4.623, 4.106, 10.216], [0.493, 5.216, 5.056], [7.556, 6.205, 16.291], [6.892, 3.44, 6.916], [0.955, 2.812, 13.2], [9.544, 8.254, 8.012], [1.056, 6.641, 5.681], [9.683, 8.827, 10.598], [0.785, 10.267, 9.139], [0.238, 1.765, 10.85], [3.296, 7.754, 7.66], [2.926, 1.389, 6.535], [8.011, 1.134, 6.796], [6.196, 8.48, 16.198], [4.871, 3.918, 11.813], [10.473, 7.84, 5.499], [5.292, 7.533, 5.763], [9.605, 1.288, 6.768], [10.063, 10.273, 6.386], [5.455, 0.278, 9.432], [0.107, 3.94, 6.048], [7.954, 8.522, 5.909], [10.096, 2.412, 5.659], [8.128, 5.186, 15.096], [5.811, 2.242, 20.281], [8.509, 9.581, 19.792], [1.869, 4.011, 22.127], [8.589, 0.51, 23.509], [9.845, 4.271, 19.76], [4.587, 7.516, 21.934], [3.342, 0.512, 23.518], [6.003, 2.262, 22.408], [3.069, 7.931, 18.573], [1.74, 9.182, 17.277], [3.95, 3.683, 16.627], [9.84, 4.014, 21.923], [3.356, 5.646, 19.861], [9.838, 0.513, 21.927], [4.638, 2.265, 23.885], [1.06, 0.38, 18.352], [4.588, 0.516, 21.931], [0.756, 5.762, 22.409], [3.285, 5.576, 17.094], [8.575, 5.952, 19.995], [0.484, 9.202, 20.364], [9.837, 7.513, 21.924], [1.868, 7.514, 22.128], [0.373, 2.396, 20.097], [9.886, 2.265, 23.883], [7.446, 9.263, 23.932], [7.445, 5.758, 23.938], [6.746, 0.433, 19.656], [6.003, 9.262, 22.411], [2.296, 2.494, 16.152], [3.261, 3.056, 18.493], [2.195, 2.262, 23.944], [9.56, 7.782, 19.729], [10.065, 0.461, 19.838], [5.642, 4.124, 17.974], [2.196, 9.263, 23.943], [6.289, 0.778, 17.819], [3.34, 7.512, 23.52], [7.118, 0.512, 22.117], [4.588, 4.02, 21.933], [1.868, 0.512, 22.13], [4.859, 2.286, 15.404], [0.755, 2.262, 22.412], [9.937, 1.868, 16.737], [7.149, 5.696, 18.53], [8.423, 1.543, 19.27], [9.887, 9.258, 23.883], [8.592, 7.508, 23.51], [1.87, 6.07, 18.536], [7.444, 2.26, 23.932], [1.109, 2.347, 17.689], [4.602, 7.416, 19.818], [0.754, 9.261, 22.412], [4.22, 7.504, 16.557], [7.118, 4.012, 22.118], [5.73, 9.164, 20.217], [5.469, 6.924, 18.098], [8.033, 7.605, 18.17], [7.114, 7.51, 22.125], [3.34, 4.012, 23.519], [9.887, 5.759, 23.88], [8.591, 4.009, 23.508], [0.6, 5.847, 20.248], [8.424, 4.125, 18.305], [4.638, 5.763, 23.895], [8.803, 8.758, 15.871], [2.195, 5.763, 23.939], [4.617, 3.887, 19.739], [1.082, 10.067, 15.567], [5.888, 5.674, 20.247], [4.64, 9.265, 23.889], [6.001, 5.76, 22.416], [4.428, 6.819, 14.702], [2.897, 2.164, 14.027], [9.739, 5.223, 15.051], [7.559, 0.983, 15.422], [2.134, 7.672, 15.975], [5.547, 0.126, 15.866], [7.883, 2.334, 17.178], [10.257, 9.002, 13.225], [7.549, 3.692, 15.41], [9.514, 0.092, 14.968], [9.7, 6.624, 12.115], [0.447, 5.109, 13.378], [0.718, 4.331, 18.192], [0.482, 7.652, 18.215], [3.717, 9.544, 16.609], [7.89, 5.322, 11.781], [6.977, 2.269, 13.792], [1.889, 8.679, 14.05], [5.753, 0.503, 13.368], [7.508, 5.685, 13.702]]}, "structure_after_r2SCAN": {"cell_angstrom": [10.5, 10.5, 29.0], "elements": "Si Si O O Si O Si O Si Si O O O O O O Si O O Si O O Si O O O O O Si O O O O Si O O Si Si O O Si O Si Si O O Si Si O O O O O O Si O O O O O O O Si O O Si O Si Si O O Si O O O Hf Hf O Hf Hf O Hf Hf O O O O O O Hf O O O O O O O O O Hf Hf O O O Hf Hf O O O Hf O O O O Hf O Hf O O Hf Hf O Hf Hf Hf Hf O O O O O Hf O Hf O O O O O Hf O O O Hf O Tm O O O Gd Tm O O Gd O Gd O O O Tm Tm Gd O O", "tags": "10101111000111100010000110110000000110011110001110101001110001100001000111221222111212212211122122212112111212222121112212112121112222112121112211111111111111111111", "positions_angstrom": [[3.59, 5.836, 13.545], [3.743, 7.962, 6.096], [2.246, 6.612, 13.006], [6.683, 7.696, 7.991], [9.402, 8.288, 12.012], [1.265, 7.786, 9.448], [6.453, 8.48, 11.092], [2.728, 5.628, 9.162], [7.82, 4.75, 7.149], [2.595, 2.684, 7.425], [5.491, 1.182, 6.262], [8.97, 1.677, 12.923], [6.642, 3.758, 11.768], [3.24, 10.474, 13.038], [6.495, 9.574, 9.872], [7.615, 5.301, 8.667], [2.109, 6.927, 8.405], [10.08, 1.79, 8.262], [6.465, 6.898, 10.428], [6.416, 6.373, 8.875], [4.412, 10.348, 8.224], [3.906, 3.559, 7.745], [4.159, 0.345, 6.688], [7.745, 8.44, 12.055], [5.076, 8.794, 11.889], [9.396, 4.462, 6.986], [4.432, 2.732, 12.529], [4.645, 0.61, 10.767], [6.806, 7.455, 6.379], [1.114, 6.364, 7.273], [6.284, 1.548, 8.759], [2.072, 2.208, 8.862], [2.573, 7.153, 5.244], [4.028, 4.717, 8.866], [5.128, 5.672, 8.213], [3.04, 4.469, 14.291], [0.048, 8.839, 9.226], [6.64, 1.864, 7.193], [7.368, 5.939, 6.124], [4.546, 5.39, 12.304], [10.15, 2.458, 12.14], [9.682, 3.989, 11.79], [7.602, 7.929, 16.316], [9.496, 8.738, 6.451], [3.752, 9.564, 5.796], [1.523, 3.654, 6.752], [4.671, 10.38, 12.252], [0.728, 1.363, 9.316], [4.568, 3.99, 10.16], [0.493, 5.216, 5.056], [7.499, 6.252, 16.051], [6.892, 3.44, 6.916], [0.958, 2.743, 13.097], [9.544, 8.254, 8.012], [1.056, 6.641, 5.681], [9.658, 8.921, 10.53], [0.84, 10.255, 9.05], [0.239, 1.695, 10.803], [3.296, 7.754, 7.66], [2.926, 1.389, 6.535], [8.011, 1.134, 6.796], [6.107, 8.492, 15.964], [5.03, 3.956, 11.708], [10.473, 7.84, 5.499], [5.292, 7.533, 5.763], [9.605, 1.288, 6.768], [10.063, 10.273, 6.386], [5.464, 0.277, 9.413], [0.107, 3.94, 6.048], [7.954, 8.522, 5.909], [10.096, 2.412, 5.659], [8.101, 5.232, 14.877], [5.716, 2.301, 19.996], [8.426, 9.636, 19.475], [1.761, 4.055, 21.815], [8.481, 0.554, 23.197], [9.757, 4.323, 19.467], [4.479, 7.56, 21.621], [3.234, 0.556, 23.206], [5.895, 2.306, 22.096], [2.979, 7.96, 18.314], [1.665, 9.213, 17.062], [3.884, 3.747, 16.43], [9.732, 4.058, 21.61], [3.275, 5.692, 19.557], [9.73, 0.557, 21.614], [4.53, 2.31, 23.573], [1.001, 0.416, 18.101], [4.48, 0.56, 21.618], [0.648, 5.806, 22.096], [3.196, 5.612, 16.823], [8.498, 6.001, 19.713], [0.374, 9.25, 20.069], [9.729, 7.557, 21.611], [1.76, 7.558, 21.816], [0.301, 2.44, 19.787], [9.778, 2.309, 23.57], [7.338, 9.307, 23.62], [7.338, 5.802, 23.625], [6.669, 0.473, 19.417], [5.895, 9.306, 22.098], [2.236, 2.576, 15.931], [3.188, 3.11, 18.259], [2.087, 2.306, 23.632], [9.467, 7.828, 19.444], [9.968, 0.511, 19.541], [5.556, 4.183, 17.712], [2.088, 9.307, 23.631], [6.21, 0.822, 17.598], [3.232, 7.556, 23.208], [7.01, 0.556, 21.805], [4.48, 4.064, 21.621], [1.76, 0.556, 21.818], [4.808, 2.364, 15.223], [0.647, 2.306, 22.1], [9.868, 1.929, 16.582], [7.07, 5.755, 18.268], [8.32, 1.615, 19.064], [9.779, 9.302, 23.571], [8.484, 7.553, 23.197], [1.771, 6.11, 18.266], [7.337, 2.304, 23.619], [1.067, 2.393, 17.485], [4.505, 7.452, 19.539], [0.646, 9.306, 22.099], [4.136, 7.528, 16.328], [7.01, 4.056, 21.806], [5.647, 9.199, 19.931], [5.383, 6.957, 17.839], [7.947, 7.653, 17.917], [7.007, 7.554, 21.813], [3.232, 4.056, 23.207], [9.779, 5.804, 23.568], [8.483, 4.054, 23.195], [0.508, 5.895, 19.954], [8.336, 4.194, 18.046], [4.53, 5.807, 23.582], [8.706, 8.826, 15.621], [2.087, 5.807, 23.627], [4.546, 3.944, 19.484], [1.056, 10.145, 15.382], [5.799, 5.72, 19.968], [4.532, 9.309, 23.577], [5.893, 5.804, 22.104], [4.414, 6.825, 14.504], [2.918, 2.18, 13.881], [9.715, 5.232, 14.896], [7.482, 1.086, 15.23], [2.043, 7.689, 15.752], [5.475, 0.136, 15.655], [7.775, 2.394, 16.969], [10.228, 9.134, 13.102], [7.465, 3.765, 15.182], [9.462, 0.216, 14.788], [9.792, 6.717, 12.018], [0.592, 5.098, 13.329], [0.645, 4.373, 17.927], [0.391, 7.689, 17.95], [3.62, 9.546, 16.363], [8.071, 5.378, 11.577], [6.78, 2.347, 13.618], [1.857, 8.759, 13.84], [5.806, 0.412, 13.254], [7.547, 5.76, 13.469]]}, "notes_on_the_results": {"known_limit": "Where our DFT code holds a lanthanide's 4f shell in the core, it uses pslibrary's PAW files with an added f projector. That projector was set by agreement with VASP, so a repeat in VASP isn't wholly independent. "}, "run_times": ["melt and quench of 2 cells with the learned potential PET-MAD, 64 runs (164 atoms): 3,252 to 5,712 s each on 4 vCPUs (AMD EPYC, Intel Xeon).", "r²SCAN relaxation in VASP, 128 runs (164 atoms): 1,380 to 11,804 s each on 16 vCPUs (AMD EPYC, Intel Xeon).", "HSE06 single point in VASP, 4 runs (164 atoms): 1,364 to 2,276 s each on 16 vCPUs (AMD EPYC)."]}